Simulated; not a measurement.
{"formula": "SrZrTeO6", "space_group": "P-31c", "property": "refractive index and optical absorption", "method": {"name": "r²SCAN by independent particles, moved to HSE06's gap, without excitons, local fields, phonons or spin–orbit coupling", "program": "dft", "known_error": "In our tests on 54 crystals with direct gaps over 1.2 eV, it missed the refractive index measured below the gap by 3% on average, while Abbe numbers were about a quarter too high, and absorption near the edge was often only half the measured."}, "notes": ["If p, d or f levels of Te form a band edge, spin–orbit coupling mixes them, which can brighten a weak or forbidden transition, though not one that parity forbids, and can shrink the spread between polarisations.", "The remaining notes are on the crystal's structure and ground state.", "The gap in r²SCAN is typically 20 to 30% too narrow, by our tests."], "structure": {"cell": {"a": 5.418, "c": 10.512}, "sites": [["Sr", "2b", 0, 0, 0], ["Zr", "2c", "1/3", "2/3", 0.25], ["Te", "2d", "2/3", "1/3", 0.25], ["O", "12i", 0.0242, 0.3891, 0.6465]], "relaxed_in": "r²SCAN", "starting_structure": "a calculated one from the Alexandria database"}, "values": {"refractive_index_at_long_wavelengths": 1.83, "electronic_permittivity": 3.34, "refractive_index_at_589_nm": 1.86, "refractive_index_at_589_nm_by_polarisation": {"across c": 1.89, "along c": 1.78}, "birefringence_at_long_wavelengths": 0.098, "birefringence_at_589_nm": 0.106, "abbe_number": 43, "onset_of_direct_absorption_at_1_per_μm_eV": 5.33, "onset_above_band_gap_eV": 0.52, "onset_of_direct_absorption_at_10_per_μm_eV": 5.77, "direct_absorption_at_589_nm_per_μm": 0, "efficiency_of_an_ideal_solar_cell_0.5_μm_thick_by_direct_absorption_percent": 0.0}, "ground_state": {"method": "r²SCAN", "program": "dft", "energy_above_hull_meV_per_atom": 21, "magnetic_order": "none"}, "notes_on_the_results": {"notes": ["Every transition is moved up by 1.14 eV, which makes the least direct gap 4.94 eV, as in HSE06. The band gap in HSE06 is 4.81 eV, and without phonons nothing is absorbed between the two.", "The transition across r²SCAN's least direct gap, at Γ, is forbidden or nearly so: its Kane energy 2|p|²/m is under 0.01 eV. The first transition at that point whose mean Kane energy is 1 eV or more lies 0.84 eV higher.", "Direct absorption that is under 1 per μm, but can still matter in a thick piece, begins at the least direct gap of 4.94 eV.", "Some polarisation reaches 1 per μm at 5.25 eV, and at 5.38 eV all of them do, a spread of 0.13 eV. By axis, it is first reached at 5.38 eV across c and 5.25 eV along c.", "Up to 12 eV, the mean ε₂, smoothed, has peaks of 2.6 at 6.1 eV, 2.6 at 7.9 eV and 7.7 at 10.2 eV.", "The onsets share the error of HSE06's gap. In our tests on crystals other than halides to which it gave 4 to 6 eV, HSE06 missed 14 measured band gaps by 0.4 eV on average, nearly always too narrow, and 28 edges of absorption by as much, either way."]}, "run_times": {"this_property": ["HSE06 single point (18 atoms, 32 k-points): 14 s on 16 vCPUs (AMD EPYC).", "r²SCAN single point with independent-particle optics, 2 runs (18 atoms, 75 k-points): 12 s (1 k-point for the optics, 53 empty bands) and 7.2 min (77 empty bands) on 4 vCPUs (AMD EPYC).", "Together these used 33 vCPU-minutes."]}}